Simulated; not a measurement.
{"material": "amorphous Ta₇₀La₃₀ oxide", "nominal_atomic_percent": {"La": 9.38, "O": 68.75, "Ta": 21.88}, "how_its_cells_were_made": "The learned potential PET-MAD-S 1.6 cooled 6 melts of about 99 atoms (starting temperature 4200 to 4500 K) at 92 to 99 K/ps, with its pressure corrected to DFT's, to 45% of their starting temperature, and then to 300 K in a few ps. VASP, in r²SCAN+rVV10 without spin, then relaxed each glass's atoms and volume at 0 K. Springs kept the hot anions from pairing. So fast a quench leaves more disorder than a real glass has, and the composition may really crystallise or unmix.", "cell": "Number 2 of 6. One cell's values scatter about the glass's.", "atoms_in_the_cell": {"La": 9, "O": 71, "Ta": 23}, "structure": {"method": "A learned potential's quench, last relaxed in r²SCAN+rVV10 by our DFT code.", "cubic_cell_side_angstrom": 11.404, "positions_angstrom": {"La": [[1.88, 5.74, 8.73], [1.46, 7.12, 4.31], [5.61, 5.65, 3.17], [6.69, 0.31, 9.56], [7.89, 8.87, 1.56], [10.67, 6.23, 0.18], [1.69, 10.21, 10.31], [2.9, 1.64, 7.48], [7.0, 8.21, 7.16]], "O": [[3.62, 7.58, 1.41], [3.54, 4.85, 11.11], [4.46, 2.41, 11.15], [8.72, 10.6, 9.22], [11.12, 10.07, 5.29], [10.86, 1.91, 9.78], [2.72, 9.18, 5.62], [7.2, 3.27, 6.65], [2.55, 6.15, 6.35], [1.33, 0.23, 6.3], [8.45, 2.55, 2.13], [6.77, 0.92, 3.64], [7.71, 6.73, 2.49], [0.41, 4.48, 10.29], [0.17, 10.39, 8.36], [3.67, 10.53, 0.87], [1.47, 3.49, 7.0], [7.2, 0.44, 6.41], [1.52, 0.46, 3.82], [0.76, 5.06, 4.56], [4.6, 7.63, 7.29], [5.65, 9.94, 8.33], [2.06, 8.45, 8.31], [9.77, 5.74, 5.48], [3.0, 10.61, 7.94], [10.58, 0.43, 2.99], [1.81, 2.82, 0.69], [5.12, 2.18, 8.68], [4.31, 4.91, 8.09], [4.32, 11.08, 3.8], [10.83, 10.99, 10.79], [6.2, 4.5, 10.41], [7.33, 1.92, 11.09], [8.59, 7.42, 11.19], [9.62, 3.52, 6.52], [11.34, 5.5, 7.48], [4.32, 7.2, 4.55], [8.54, 1.6, 8.55], [8.57, 10.21, 3.82], [1.2, 10.98, 1.32], [0.34, 7.97, 6.43], [10.41, 9.01, 1.37], [10.38, 7.73, 3.77], [4.6, 4.56, 4.99], [3.94, 8.78, 10.25], [7.76, 4.82, 4.3], [5.96, 7.21, 0.51], [5.58, 9.73, 5.49], [1.1, 6.32, 1.93], [8.02, 7.76, 4.88], [9.32, 8.76, 6.86], [6.42, 6.0, 6.32], [8.74, 11.26, 1.37], [4.6, 1.38, 5.89], [1.66, 6.94, 10.81], [2.62, 3.35, 9.28], [8.42, 4.83, 0.05], [3.55, 1.64, 2.32], [9.23, 1.3, 4.83], [6.57, 7.11, 9.19], [5.44, 8.95, 2.58], [8.63, 6.15, 7.7], [2.66, 9.34, 3.13], [6.32, 9.9, 0.05], [1.92, 0.97, 9.77], [5.78, 3.71, 1.66], [0.12, 2.49, 4.96], [10.04, 5.26, 2.33], [10.77, 7.41, 9.27], [3.43, 4.83, 2.24], [10.29, 0.81, 6.96]], "Ta": [[5.75, 0.26, 5.13], [1.12, 2.71, 10.34], [4.78, 9.04, 0.65], [7.41, 3.37, 0.72], [2.59, 6.18, 0.85], [8.03, 4.93, 6.23], [7.09, 6.35, 10.72], [4.36, 5.77, 6.34], [4.63, 3.67, 9.65], [10.18, 0.27, 8.91], [1.31, 9.69, 6.83], [9.47, 8.97, 4.9], [3.67, 3.17, 1.27], [10.32, 7.12, 7.57], [11.34, 0.67, 4.97], [9.12, 6.11, 3.6], [4.26, 9.07, 4.18], [8.54, 1.84, 6.71], [4.01, 9.02, 8.36], [10.68, 10.79, 1.24], [0.08, 4.15, 5.99], [8.57, 0.88, 3.05], [2.73, 11.28, 2.58]]}}, "density": {"method": "The volume that VASP's r²SCAN+rVV10 gave after the learned potential's quench.", "known_error": "It was 4% from the measured density (root mean square) in 45 oxide glasses and dense films.", "g_per_cm3": 7.33}, "thermal_conductivity": {"method": "Calculated by the harmonic theory of Allen and Feldman, in r²SCAN+rVV10 without spin, by our plane-wave PAW DFT code. That relaxed the cell's atoms again at its volume, to 0.003 eV/Å, and found its force constants by perturbation theory, at 500 eV and Γ. They were interpolated to 4×4×4 wavevectors, with the long-ranged forces of the Born charges. A mode's diffusivity sums its couplings to the others by the heat flux, and we gave that sum's delta function a Gaussian's standard deviation of 0.99 meV, which is four spacings of the lower half of the modes. The modes have Bose–Einstein statistics, and the structure is frozen at every temperature. Anharmonicity, the long free paths of sound waves, any electrons' heat and a film's interfaces are left out.", "known_error": "It usually reads low, and it failed its check on films. For about 55 bulk oxide glasses at room temperature, it gave a median 0.8 of the measured value, and 0.65 to 1.1 for eight in ten. About a quarter of those were measured as diffusivities, which we multiplied by our own heat capacities. For 19 oxide and nitride films the median was 0.8 too, but that range was 0.5 to 1.6, and it predicted the changes between one laboratory's films no better than assuming none. In–Zn and In–Ga–Zn oxides read 0.45 to 0.75, and no oxide of Hf or Zr could be checked. Other temperatures are nearly unchecked, and the cold values can be much lower still, as Si₃N₄'s was at 100 K.", "at_300_k_w_per_m_k": 0.638, "along_x_y_and_z_at_300_k_w_per_m_k": [0.666, 0.605, 0.643], "by_temperature_w_per_m_k": {"100 K": 0.352, "150 K": 0.464, "200 K": 0.542, "250 K": 0.598, "300 K": 0.638, "400 K": 0.689, "500 K": 0.718, "600 K": 0.736}}, "dielectric_response": {"method": "Perturbation theory in r²SCAN+rVV10 by our DFT code, on a shifted 2×2×2 mesh, with the ions' part from the harmonic modes at Γ. One soft mode can dominate that part in a cell.", "known_error": "These weren't themselves checked against measurements. In 356 oxide cells both constants were a median 2% above those of a method in VASP, whose static constant erred by about 25% against measured oxides. That one was 1.6 to 1.8 times too high for five of nine films with much La or Zr, and only 0.4 to 0.6 of the four highest measured constants, those of Nb₂O₅, SrTa₂O₆, LaLuO₃ and a bismuth borate.", "electronic_dielectric_constant": 4.16, "static_dielectric_constant": 20.8, "mean_born_charges_e": {"La": 4.42, "O": -2.43, "Ta": 5.78}}, "run_times": ["r²SCAN+rVV10 relaxation, perturbation theory with a field and Allen–Feldman sums in our DFT code (103 atoms): 891 s on 16 vCPUs (AMD EPYC)."]}